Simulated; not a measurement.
{"formula": "HfMnFe4", "space_group": "F-43m", "property": "plasma frequency and Fermi velocity", "method": {"name": "r²SCAN", "program": "The DFT code and BoltzTraP2 26.3.1", "known_error": "In our tests on 28 metals, its plasma frequencies missed the measured ones by 13% in the median and were mostly too high, most of all in the magnets Fe and FeSn, at 1.7 and 2.6 times the measured."}, "notes": ["BoltzTraP2 interpolated the bands from 104 irreducible k-points. The sums over the Fermi surface are at 300 K, without spin–orbit coupling. The plasma frequency is Drude's, unscreened. All electrons are taken to have one mean free path λ, which isn't calculated. Correlations that make electrons heavier are left out.", "These are the figures of the magnetic order that is given, and can change much with that order.", "The remaining notes are on the crystal's structure and ground state.", "r²SCAN puts the magnetic metals Cr, Fe and Co too low in energy beside many of their compounds, so one that has been made can seem unstable, most of all where that element is among its competing phases.", "r²SCAN can give a metal moments that are too large, or that the real one lacks, and can choose the wrong order."], "values": {"plasma_frequency_eV": 3.35, "rms_fermi_velocity_1e5_m_per_s": 3.12, "resistivity_times_mean_free_path_1e-16_ohm_m2": 15.3, "spin_polarisation_of_current_percent": 49}, "structure": {"cell": {"a": 6.848}, "sites": [["Hf", "4a", 0, 0, 0], ["Mn", "4c", 0.25, 0.25, 0.25], ["Fe", "16e", 0.6243, 0.6243, 0.6243]], "relaxed_in": "r²SCAN", "starting_structure": "a calculated one from the Alexandria database"}, "ground_state": {"method": "r²SCAN", "program": "dft", "energy_above_hull_meV_per_atom": 9, "magnetic_order": "ferrimagnetic"}, "notes_on_the_results": {"notes": ["The mean plasma frequency is 2.90 eV for the majority spin and 1.69 eV for the minority spin, which add in squares. In these sums the two spins have 0.31 and 0.28 states per eV and atom, with root-mean-square velocities of 3.71 and 2.29 × 10⁵ m/s. With one relaxation time, the current's spin polarisation is 49%, in favour of the majority spin."]}, "run_times": {"this_property": ["r²SCAN single point with band energies, 2 runs (6 atoms, 10×10×10 k-mesh, spin-polarised): 24 s (bands at 45 k-points) and 32 s (bands at 104 k-points) on 4 vCPUs (AMD EPYC).", "r²SCAN single point with band energies (6 atoms, 10×10×10 k-mesh, bands at 320 k-points, spin-polarised): 22 s on 16 vCPUs (AMD EPYC).", "BoltzTraP2, band interpolation and Boltzmann transport, 2 runs (6 atoms, 12 bands): 9 s (45 irreducible k-points) and 11 s (104 irreducible k-points) on 4 vCPUs (AMD EPYC).", "Together these used 11 vCPU-minutes."]}}